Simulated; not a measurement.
{"formula": "CsRbSrF4", "space_group": "I4mm", "property": "electric field gradients and quadrupole couplings", "method": {"name": "r²SCAN", "program": "dft", "known_error": "In our tests on 74 crystals, 83 quadrupole couplings of various elements lay typically 10% from the measured ones, and within 25% four times in five, though small ones can be far off."}, "notes": ["The gradients are for atoms at rest. Vzz is the tensor's principal value of largest size. A coupling is the size of eQVzz/h, for the isotope's tabulated quadrupole moment Q (Stone, IAEA, INDC(NDS)-0833, 2021). A site's number counts its element's sites in the structure's order.", "The remaining notes are on the crystal's structure and ground state.", "The gap of a halide in r²SCAN is typically 25 to 35% too narrow, by our tests."], "values": {"sites": {"Cs": {"Vzz_1e21_V_per_m2": -7.57, "asymmetry": 0.0, "isotope": "133Cs", "quadrupole_coupling_size_MHz": 0.628, "highest_NQR_line_MHz": 0.135}, "Rb": {"Vzz_1e21_V_per_m2": -3.6, "asymmetry": 0.0, "Vzz_axis": "along c (towards a neighbouring F)", "isotope": "87Rb", "quadrupole_coupling_size_MHz": 11.6, "highest_NQR_line_MHz": 5.81}, "Sr": {"Vzz_1e21_V_per_m2": -0.012, "asymmetry": 0.0, "isotope": "87Sr", "quadrupole_coupling_size_MHz": 0.088, "highest_NQR_line_MHz": 0.015}, "F1": {"Vzz_1e21_V_per_m2": -0.79, "asymmetry": 0.0}, "F2": {"Vzz_1e21_V_per_m2": -1.61, "asymmetry": 0.0}, "F3": {"Vzz_1e21_V_per_m2": -1.02, "asymmetry": 0.51}}}, "structure": {"cell": {"a": 4.711, "c": 14.573}, "sites": [["Cs", "2a", 0, 0, 0], ["Rb", "2a", 0, 0, 0.2939], ["Sr", "2a", 0, 0, 0.648], ["F", "2a", 0, 0, 0.4823], ["F", "2a", 0, 0, 0.8106], ["F", "4b", 0, 0.5, 0.1538]], "relaxed_in": "r²SCAN", "starting_structure": "a calculated one from the Alexandria database"}, "ground_state": {"method": "r²SCAN", "program": "dft", "energy_above_hull_meV_per_atom": 47, "magnetic_order": "none"}, "run_times": {"this_property": ["r²SCAN single point with electric field gradients (7 atoms, 243 k-points): 16 s on 4 vCPUs (Intel Xeon)."]}}